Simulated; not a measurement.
{"formula": "YRhO3", "space_group": "Pnma", "property": "orbital make-up of the electronic states", "method": {"name": "r²SCAN, with Löwdin's projections of the states", "program": "our DFT code", "known_error": "In our tests on 61 crystals, our DFT code and VASP agreed within 0.05 eV on a centre and 1 point on a share nine times in ten, but another choice of orbitals often changes a share by 10 to 60% of itself, and typically moves a centre by 0.1 eV, or by 0.3 for an early metal's d and 0.7 for a metal's p."}, "notes": ["Our DFT code projects the states on free atoms' orbitals, made orthogonal by Löwdin's method, and our own script averages over energy, so counts and shares are approximate.", "A shell's centre is the mean energy of the middle 80% of its filled states, over all its element's atoms, and its marks are the means around their 10% and 90% points. Its count includes its share of the bonds, so a formally empty shell has one too.", "What a shell has below the lowest energy that is counted, as in the 2s bands of N, O and F, is left out, so its count can be short.", "Energies are from the valence-band top, and states are counted down to −12 eV. A shell may have gaps between its marks, so its centre is a mean and needn't be a level. Weight in a distant band can pull a mark far out, and the centre too.", "The shares of the highest filled and the lowest empty state are means over any states that are degenerate with them. Those within 0.3 eV can differ, since a flatter band nearby can outweigh that state.", "The rest of the states lies in shells that aren't named, such as most elements' outer s, or in no orbital, as between the atoms. Most metals' empty p shells aren't projected on, so their neighbours' counts and shares take in part of that weight.", "The d shell of Y is wide enough to take in part of the neighbours' states, so its weight in the filled states can be too high.", "The remaining notes are on the crystal's structure and ground state.", "In our tests on compounds of Rh, Ir, Pd, Pt or Au with oxygen or a halogen, the gap in r²SCAN was typically 30 to 50% narrower than HSE06's, which may itself be too wide."], "structure": {"cell": {"a": 5.751, "b": 7.586, "c": 5.227}, "sites": [["Y", "4c", 0.0836, 0.25, 0.4705], ["Rh", "4a", 0, 0, 0], ["O", "4c", 0.4489, 0.25, 0.6317], ["O", "8d", 0.1907, 0.5615, 0.6775]], "relaxed_in": "r²SCAN", "starting_structure": "a calculated one from the Materials Project"}, "values": {"filled_shells": {"Y 4d": {"electrons_per_atom": 1.2, "centre_eV": -4.51, "lower_mark_eV": -6.4, "upper_mark_eV": -1.8}, "Rh 4d": {"electrons_per_atom": 7.3, "centre_eV": -2.71, "lower_mark_eV": -6.2, "upper_mark_eV": -0.4}, "O 2p": {"electrons_per_atom": 4.9, "centre_eV": -4.11, "lower_mark_eV": -6.3, "upper_mark_eV": -1.5}}, "shares_within_0.3_eV_of_the_valence_band_top_percent": {"Rh 4d": 61, "O 2p": 34, "Y 4d": 2, "the rest": 2}, "shares_within_0.3_eV_of_the_conduction_band_bottom_percent": {"Rh 4d": 65, "O 2p": 24, "Y 4d": 2, "the rest": 9}, "shares_of_the_highest_filled_state_percent": {"Rh 4d": 65, "O 2p": 31, "Y 4d": 1, "the rest": 3}, "shares_of_the_lowest_empty_state_percent": {"Rh 4d": 67, "O 2p": 22, "Y 4d": 2, "the rest": 9}}, "ground_state": {"method": "r²SCAN", "program": "our DFT code", "energy_above_hull_meV_per_atom": 0, "magnetic_order": "none"}, "run_times": {"this_property": ["Our DFT code, r²SCAN single point with density of states (20 atoms, 100 k-points, 880-point k-mesh for the density of states): 27 s on 16 vCPUs (AMD EPYC)."]}}